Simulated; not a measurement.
{"formula": "Cs3GaSe3", "space_group": "P2_1/c", "property": "relaxed structure and formation energy", "method": {"name": "r²SCAN+rVV10", "program": "dft"}, "notes": ["A learned potential took the relaxation's first steps, and DFT finished it. No distortion of lower symmetry was looked for, except any that an order of spins or orbitals brings, so the crystal may be unstable against one.", "The hull is built from a list of measured and predicted phases of these elements, in the same method. Most of those were relaxed by a learned potential and then loosely by DFT, which in a few left the potential's cell as it was.", "A label such as Cs1 counts that element's sites, in the structure's order.", "The formation energy is relative to bcc Cs, α-Ga and trigonal Se.", "Our list of phases has no other structure of this formula, so none was compared.", "The gap in r²SCAN+rVV10 is typically 20 to 30% too narrow, by our tests."], "structure": {"cell": {"a": 8.475, "b": 13.57, "c": 11.113, "beta": 125.89}, "sites": [["Cs", "4e", 0.1198, 0.1274, 0.4903], ["Cs", "4e", 0.1434, 0.0813, 0.8838], ["Cs", "4e", 0.3719, 0.6885, 0.5846], ["Ga", "4e", 0.4299, 0.0583, 0.3392], ["Se", "4e", 0.147, 0.1608, 0.1956], ["Se", "4e", 0.3643, 0.6065, 0.8925], ["Se", "4e", 0.3896, 0.5592, 0.2632]], "relaxed_in": "r²SCAN+rVV10", "before_relaxation": {"source": "a calculated one from the Materials Project", "space_group": "P2_1/c", "cell": {"a": 8.622, "b": 13.864, "c": 11.282, "beta": 126.52}, "sites": [["Cs", "4e", 0.1216, 0.1287, 0.4856], ["Cs", "4e", 0.1454, 0.0774, 0.8861], ["Cs", "4e", 0.3697, 0.6931, 0.586], ["Ga", "4e", 0.4322, 0.0571, 0.3405], ["Se", "4e", 0.1545, 0.1603, 0.1956], ["Se", "4e", 0.3643, 0.6042, 0.8927], ["Se", "4e", 0.3891, 0.5543, 0.2594]]}}, "values": {"formation_energy_eV_per_atom": -1.313, "energy_above_hull_meV_per_atom": 0, "cohesive_energy_eV_per_atom": 3.24, "band_gap_eV": 2.74, "gap_is_direct": false, "least_direct_gap_eV": 2.82, "density_g_per_cm3": 4.52, "volume_Å3_per_atom": 36.98, "magnetic_order": "none", "dimensions_of_bonding": 3, "is_polar": false, "nearest_neighbours_Å": {"Ga–Se": 2.38, "Cs–Se": 3.44}, "neighbours": {"Cs1": "5 Se at 3.44 to 3.77 Å [1 more Se at 4.26 Å]", "Cs2": "6 Se at 3.55 to 4.09 Å", "Cs3": "7 Se at 3.48 to 4.06 Å and 1 Ga at 3.70 Å", "Ga": "4 Se at 2.38 to 2.50 Å [GaSe₄ tetrahedron, angles 93 to 115°]", "Se1 and Se3": "1 Ga at 2.38 to 2.40 Å and 7 Cs at 3.44 to 4.09 Å", "Se2": "2 Ga at 2.46 and 2.50 Å (87° apart) and 4 Cs at 3.48 to 3.77 Å"}, "shortest_distances_of_other_pairs_Å": {"Ga–Ga": 3.42}, "lowest_mixture_of_other_formulas": [{"formula": "Cs4Ga2Se5", "space_group": "P-1", "share_of_atoms": 0.524, "formation_energy_eV_per_atom": -1.261, "structure_is_from": "the Materials Project"}, {"formula": "Cs5GaSe4", "space_group": "Pbca", "share_of_atoms": 0.476, "formation_energy_eV_per_atom": -1.327, "structure_is_by_analogy": true}], "energy_above_that_mixture_meV_per_atom": -20}, "notes_on_the_results": {"notes": ["Through its 4 Se, Ga shares an edge with 1 Ga. That count leaves out Cs.", "No moments survive from a start with parallel spins.", "The band gap is indirect, from the zone-boundary point k = (0, 0, 0.5) to Γ. The least direct gap lies at Γ. Here k is in the reciprocal axes of the conventional cell."], "on_the_method": {"known_error": "On compounds with a large volume per atom in our tests, it missed measured formation enthalpies by 0.06 eV per atom and volumes by 1.7% on average. Its competing phases and elements may have used any of our builds. Put on one zero, their energies agreed within 0.13 meV per atom in nine of ten, but about one magnetic run in fifty ended in another state."}}, "run_times": {"relaxation_and_ground_state": ["r²SCAN+rVV10 single point (28 atoms, 8 k-points, spin-polarised): 22 s on 16 vCPUs (Intel Xeon).", "r²SCAN+rVV10 relaxation, 2 runs (28 atoms): 17 s (8 k-points, 6 steps) and 20 s (40 k-points, 2 steps) on 16 vCPUs (AMD EPYC).", "r²SCAN+rVV10 single point with band energies, 3 runs (28 atoms, 12 k-points): from 14 s (bands at 14 k-points) to 32 s (bands at 78 k-points) on 16 vCPUs (AMD EPYC), summing to 70 s.", "Together these used 34 vCPU-minutes."]}}